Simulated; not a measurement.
{"formula": "Mg3HgSe4", "space_group": "P-43m", "property": "point defect", "of": {"defect": "Hg on Mg's site"}, "method": {"name": "HSE06 supercell at one k-point, with the atoms held where r²SCAN+rVV10 left them after a search in PBEsol, and corrected for its size", "program": "VASP 6.6.1, with our DFT code for the band gap and the permittivities, and pydefect 0.10.1 for the correction"}, "notes": ["Charges from +2 to −2 were calculated, in a supercell of 48 atoms whose images lie 10.4 Å apart. There, at one mean-value k-point, away from Γ, VASP relaxed 14 defect structures with PBEsol, and then, with r²SCAN+rVV10, the best at each charge that the defect held. A relaxation stops, often at its first step in the second functional, once it is predicted to gain under 4 meV more in the first or 8 meV in the second, and that gain is counted. One that runs out of steps may have up to 50 meV left. The size correction (after Kumagai and Oba) uses a static permittivity of 9.2.", "An electron that might trap itself beside it wasn't sought. This Hg has no valence electron left to give once the defect's charge is 0, so at +2 the further holes are on the host's atoms. Only the nearest neighbours are listed, so longer bonds may be left out.", "The remaining notes are on the crystal's structure and ground state.", "The gap in r²SCAN+rVV10 is typically 20 to 30% too narrow, by our tests.", "With spin–orbit coupling a gap in r²SCAN+rVV10 is usually too narrow, so it needn't be nearer the real one than the gap without."], "caution": "Some of these results are doubtful; see the notes after them.", "values": {"host_band_gap_eV": 2.33, "stable_charges": [2, 0], "transition_levels": [{"charges": "+2/0", "above_valence_band_eV": 0.24, "below_conduction_band_eV": 2.09}]}, "structure": {"cell": {"a": 5.979}, "sites": [["Mg", "3c", 0, 0.5, 0.5], ["Hg", "1a", 0, 0, 0], ["Se", "4e", 0.2575, 0.2575, 0.2575]], "relaxed_in": "r²SCAN+rVV10", "starting_structure": "a calculated one, made by putting other elements into a structure from the Materials Project or the Crystallography Open Database and relaxing it with the learned potential PET-OMat"}, "ground_state": {"method": "r²SCAN+rVV10", "program": "our DFT code", "energy_above_hull_meV_per_atom": 31, "magnetic_order": "none"}, "notes_on_the_results": {"notes": ["VASP then ran HSE06 on four of the defect's structures and on the perfect cell, with the atoms held. Those are the states that were stable in r²SCAN or might become so, and the hybrid hasn't tested any other charge. The valence-band top is the perfect cell's highest level, moved by r²SCAN's step from its k-point to the true top, and the gap of 2.3 eV is HSE06's by our DFT code. These values leave out spin–orbit coupling, which narrows the ground state's gap by 0.12 eV.", "As the Fermi level rises through the gap, the defect's charge goes from +2 to 0. (+2/0) lies 0.24 eV above the valence-band top and 2.09 eV below the conduction-band bottom. It takes more than one electron at once (negative U), and there the charge +1 lies 0.34 eV higher. No negative state was found to be stable in the gap.", "Counting from the valence-band top, the study from r²SCAN+rVV10's energies, in the same gap, has (+2/0) at 0.13 eV.", "At a charge of 0, it has 4 Se at 2.68 Å, where Mg had 4 Se at 2.56 Å. At a charge of +2, it has 4 Se at 2.50 to 3.05 Å, where Mg had 4 Se at 2.56 Å, and lies 1.1 Å off the site, and 2 Se atoms have moved 0.8 to 0.9 Å off their sites, and two Se have formed a bond of 2.44 Å.", "That near the valence-band top, and at so high a charge, (+2/0) may not lie in the gap at all, given the error of the correction for the cell's size.", "Another form of this crystal is 1 meV per atom lower, so this one may be unstable to a distortion that this supercell can't hold."], "on_the_method": {"known_error": "This sort of defect wasn't checked systematically, but donors' levels deeper than 0.1 eV were 0.3 eV from measured ones on average, and anion vacancies' 0.5 eV."}}, "run_times": {"this_property": ["Our DFT code, r²SCAN single point, 2 runs (8 atoms): 7 s (54 k-points) and 8 s (256 k-points) on 4 vCPUs.", "Our DFT code, r²SCAN single point with band energies, 2 runs (8 atoms, 54 k-points): 6 s (bands at 2 k-points) and 9 s (bands at 19 k-points) on 4 vCPUs.", "Our DFT code, HSE06 single point (8 atoms, 54 k-points): 16 s on 16 vCPUs (AMD EPYC).", "Our DFT code, r²SCAN single point with band energies (8 atoms, 5×5×5 k-mesh, bands at 4 k-points): 8 s on 4 vCPUs (Intel Xeon 6975P-C).", "Our DFT code, r²SCAN DFPT Γ-point phonons, permittivity and Born charges with their ground state (8 atoms, 5×5×5 k-mesh, further k-points of its own for the field's response): 93 s on 4 vCPUs (Intel Xeon 6975P-C).", "pydefect, finite-size charge corrections, 20 runs: 2 to 4 s each on 4 vCPUs (AMD EPYC), summing to 57 s.", "Its runs, timed or not, include those on the perfect crystal, and the semilocal search for the defect's structures."]}}